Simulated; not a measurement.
{"formula": "C10H15Cl", "space_group": "P-1", "property": "spin–orbit splittings at the band edges", "method": {"name": "r²SCAN with spin–orbit coupling", "program": "dft", "known_error": "In our tests on 11 semiconductors with no atom heavier than tellurium, r²SCAN's split-off energies were typically 5% under the measured ones (in Carrier and Wei, arXiv:cond-mat/0403409), while its gaps are usually too narrow, and its spin splittings have had only one test against measurement (Sakano et al., arXiv:1205.3005)."}, "notes": ["The bands, and so the gap, were made self-consistent with spin–orbit coupling, with no atom moved.", "The crystal has an inversion, which with time reversal keeps every level twofold, so no band's spins are split.", "Coordinates of k are in the reciprocal axes of the conventional cell.", "The remaining notes are on the crystal's structure and ground state.", "In a crystal of molecules, the gap in r²SCAN+rVV10 was typically 35 to 45% narrower than by G₀W₀ in our tests."], "structure": {"cell": {"a": 6.336, "b": 6.672, "c": 10.753, "alpha": 90.53, "beta": 91.86, "gamma": 115.23}, "sites": [["C", "2i", 0.005, 0.1077, 0.3374], ["C", "2i", 0.0037, 0.0823, 0.1962], ["C", "2i", 0.0627, 0.5024, 0.316], ["C", "2i", 0.0853, 0.7626, 0.8674], ["C", "2i", 0.0687, 0.4781, 0.1744], ["C", "2i", 0.1517, 0.3472, 0.38], ["C", "2i", 0.2576, 0.1457, 0.1606], ["C", "2i", 0.3205, 0.5407, 0.1379], ["C", "2i", 0.4035, 0.4068, 0.3434], ["C", "2i", 0.4113, 0.3863, 0.2018], ["H", "2i", 0.0028, 0.5879, 0.1292], ["H", "2i", 0.0807, 0.7807, 0.9684], ["H", "2i", 0.0677, -0.0028, 0.3835], ["H", "2i", 0.1067, 0.0906, 0.8317], ["H", "2i", 0.1152, 0.5362, 0.6569], ["H", "2i", 0.1459, 0.3607, 0.4811], ["H", "2i", 0.1738, 0.6735, 0.3469], ["H", "2i", 0.2674, 0.8097, 0.8454], ["H", "2i", 0.2622, 0.1254, 0.0596], ["H", "2i", 0.3276, 0.5268, 0.0366], ["H", "2i", 0.3232, 0.0345, 0.2045], ["H", "2i", 0.4084, 0.5683, 0.8237], ["H", "2i", 0.4319, 0.7134, 0.1659], ["H", "2i", 0.4851, 0.4239, 0.6241], ["H", "2i", 0.4681, 0.2966, 0.3889], ["Cl", "2i", 0.2931, 0.9842, 0.609]], "relaxed_in": "r²SCAN+rVV10", "starting_structure": "a measured one from the Crystallography Open Database"}, "values": {"r²SCAN_gap_without_the_coupling_eV": 5.64, "r²SCAN_gap_with_the_coupling_eV": 5.64, "valence_top_at": "zone-boundary point k = (0.5, 0, −0.5)", "conduction_bottom_at": "Γ", "valence_spin_splitting_meV": 0, "valence_spin_splitting_coefficient_α_eV_Å": 0, "conduction_spin_splitting_meV": 0, "conduction_spin_splitting_coefficient_α_eV_Å": 0}, "ground_state": {"method": "r²SCAN+rVV10", "program": "dft", "energy_above_hull_meV_per_atom": 52, "magnetic_order": "none"}, "notes_on_the_results": {"notes": ["Without the coupling, neither edge is a threefold level that lies clear of the other bands, so no split-off energy is given."]}, "run_times": {"this_property": ["r²SCAN single point, 2 runs (52 atoms): 8 s (32 k-points) and 13 s (108 k-points) on 16 vCPUs (Intel Xeon).", "r²SCAN single point with band energies, 3 runs (52 atoms, 32 k-points): from 8 s (bands at 15 k-points) to 18 s (bands at 87 k-points) on 16 vCPUs (Intel Xeon), summing to 39 s.", "r²SCAN+SOC single point with band energies (52 atoms, 32 k-points, with a search for the band edges over many further k-points): 31 s on 16 vCPUs (Intel Xeon).", "Together these used 24 vCPU-minutes."]}}